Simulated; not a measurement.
{"formula": "Ba4Bi2P", "space_group": "C2/m", "property": "orbital make-up of the electronic states", "method": {"name": "r²SCAN+rVV10, with Löwdin's projections of the states", "program": "our DFT code", "known_error": "In our tests on 61 crystals, our DFT code and VASP agreed within 0.05 eV on a centre and 1 point on a share nine times in ten, but another choice of orbitals often changes a share by 10 to 60% of itself, and typically moves a centre by 0.1 eV, or by 0.3 for an early metal's d and 0.7 for a metal's p."}, "notes": ["Our DFT code projects the states on free atoms' orbitals, made orthogonal by Löwdin's method, and our own script averages over energy, so counts and shares are approximate.", "A shell's centre is the mean energy of the middle 80% of its filled states, over all its element's atoms, and its marks are the means around their 10% and 90% points. Its count includes its share of the bonds, so a formally empty shell has one too.", "Energies are from the valence-band top, and states are counted down to −17 eV. A shell may have gaps between its marks, so its centre is a mean and needn't be a level. Weight in a distant band can pull a mark far out, and the centre too.", "The shares of the highest filled and the lowest empty state are means over any states that are degenerate with them. Those within 0.3 eV can differ, since a flatter band nearby can outweigh that state.", "The rest of the states lies in shells that aren't named, such as most elements' outer s, or in no orbital, as between the atoms. Most metals' empty p shells aren't projected on, so their neighbours' counts and shares take in part of that weight.", "The empty d shell of Ba is projected on for the shares, and not for the counts.", "The d shell of Ba is wide enough to take in part of the neighbours' states, so its weight in the filled states can be too high.", "These states are calculated without spin–orbit coupling, which would split Ba 5p and Bi 6p, and could mix or swap the make-up of the band edges.", "The remaining notes are on the crystal's structure and ground state.", "The ground state leaves out spin–orbit coupling, which may narrow or close its gap.", "Without spin–orbit coupling, the gap in r²SCAN+rVV10 of a compound of Pb, Bi or Po can be far wider than the real one, as it is in PbTe and Bi₂Te₃.", "r²SCAN+rVV10 can choose the wrong magnetic order, or give one to a crystal that really has none."], "structure": {"cell": {"a": 12.986, "b": 5.041, "c": 9.611, "beta": 116.98}, "sites": [["Ba", "4i", 0.0763, 0, 0.3646], ["Ba", "4i", 0.3288, 0, 0.9338], ["Bi", "4i", 0.3544, 0, 0.3337], ["P", "2a", 0, 0, 0]], "relaxed_in": "r²SCAN+rVV10", "starting_structure": "a calculated one from the Alexandria database"}, "values": {"filled_shells": {"Ba 5p": {"electrons_per_atom": 6.0, "centre_eV": -13.97, "lower_mark_eV": -14.4, "upper_mark_eV": -13.7}, "Bi 6s": {"electrons_per_atom": 1.9, "centre_eV": -10.08, "lower_mark_eV": -10.7, "upper_mark_eV": -9.7}, "Bi 6p": {"electrons_per_atom": 4.6, "centre_eV": -1.57, "lower_mark_eV": -2.6, "upper_mark_eV": -0.7}, "P 3p": {"electrons_per_atom": 4.9, "centre_eV": -1.64, "lower_mark_eV": -2.4, "upper_mark_eV": -1.1}}, "shares_within_0.3_eV_of_the_valence_band_top_percent": {"Bi 6p": 50, "Ba 5d": 33, "P 3p": 10, "Bi 6s": 2, "the rest": 6}, "shares_within_0.3_eV_of_the_conduction_band_bottom_percent": {"Ba 5d": 44, "Bi 6p": 41, "P 3p": 8, "Bi 6s": 1, "the rest": 6}, "shares_of_the_highest_filled_state_percent": {"Bi 6p": 48, "Ba 5d": 24, "P 3p": 18, "Bi 6s": 2, "the rest": 8}, "shares_of_the_lowest_empty_state_percent": {"Ba 5d": 46, "Bi 6p": 42, "P 3p": 5, "Bi 6s": 1, "the rest": 5}}, "ground_state": {"method": "r²SCAN+rVV10", "program": "our DFT code", "energy_above_hull_meV_per_atom": 77, "magnetic_order": "antiferromagnetic"}, "notes_on_the_results": {"notes": ["The highest energy at which Ba 5p holds most of the states is −13.62 eV, and the next band begins 3.00 eV above that."]}, "run_times": {"this_property": ["Our DFT code, r²SCAN+rVV10 single point with density of states, 2 runs (14 atoms, 108 k-points, 720-point k-mesh for the density of states, spin-polarised): 3.3 to 4.0 min each on 16 vCPUs (AMD EPYC).", "Of these, the runs added for the analysis of the shells (methods run: r²SCAN+rVV10) used 63 vCPU-minutes.", "Of these, the runs added for the analysis of the band edges (methods run: r²SCAN+rVV10) used 53 vCPU-minutes.", "A calculation may also rest on runs that weren't added for it."]}}